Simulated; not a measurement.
{"formula": "Sr2CuFeO3S", "space_group": "P4/nmm", "property": "surface energy and band edges", "of": {"face": "(0 0 1)", "termination": "O, with Sr at 0.31 Å beneath it as cut"}, "method": {"name": "r²SCAN on a slab, with HSE06 for the band edges that are marked so", "program": "dft", "known_error": "Magnets with a gap are untested, and on ten faces of other crystals ionisation energies were on average 0.8 eV too low in r²SCAN and 0.4 eV off in HSE06, and up to 1.7 and 1.1 too low."}, "notes": ["The slab was started in the crystal's magnetic order, and no other was tried at the face.", "The moments are sizes, for each element's outermost atoms, however deep those lie. Each is within a sphere whose radius is about 0.4 of its atom's shortest bond, so a change in that bond at the face changes the value by that alone.", "The cut breaks 13.3 Sr–O (2.46 Å) bonds per nm², for the two new faces together.", "The slab's atoms weren't shaken in DFT, so any distortion that orders the orbitals at the face may have been missed. In our tests with a U on six faces whose ions have a choice of orbitals, shaking lowered two surface energies, by 12 and 23%.", "The slab is bare and stoichiometric. A learned potential (PET-OMat) chose its cut and starting positions, from which r²SCAN relaxed it, with its middle held. A reconstruction may have been missed.", "The remaining notes are on the crystal's structure and ground state.", "r²SCAN can choose the wrong magnetic order, or give one to a crystal that really has none."], "caution": "The crystal's structure or ground state is in some doubt; see the notes after the results.", "values": {"surface_energy_J_per_m2": 0.75, "ionisation_energy_eV": 2.74, "electron_affinity_eV": 1.75, "ionisation_energy_hse06_eV": 3.41, "electron_affinity_hse06_eV": 0.96, "gap_at_face_eV": 0.99, "tensile_surface_stress_averaged_over_directions_N_per_m": 1.4, "outer_atoms_move_out_from_slab_middle_A": {"O": -0.01}, "moment_within_spheres_of_topmost_atoms_μB": {"Fe": 3.58}, "their_moment_within_spheres_in_the_crystal_μB": {"Fe": 3.61}}, "structure": {"origin_choice": 2, "cell": {"a": 3.883, "c": 15.69}, "sites": [["Sr", "2c", 0.25, 0.25, 0.1842], ["Sr", "2c", 0.25, 0.25, 0.4118], ["Cu", "2a", 0.75, 0.25, 0], ["Fe", "2c", 0.25, 0.25, 0.6897], ["O", "2c", 0.25, 0.25, 0.5687], ["O", "4f", 0.75, 0.25, 0.2884], ["S", "2c", 0.25, 0.25, 0.9102]], "relaxed_in": "r²SCAN", "starting_structure": "a calculated one from the Materials Project", "slab": {"atoms": 64, "thickness_A": 31.4, "surface_cell": {"a": 5.49, "b": 5.49, "gamma": 90.0}}}, "ground_state": {"method": "r²SCAN", "program": "dft", "energy_above_hull_meV_per_atom": 0, "magnetic_order": "antiferromagnetic"}, "notes_on_the_results": {"notes": ["Another cut of this face gives 0.92 J/m².", "The remaining notes are on the crystal's structure and ground state.", "Without a U, the gap in r²SCAN of a compound with moments on an open d shell can be several times too narrow."]}, "run_times": {"this_property": ["The learned potential PET-OMat, first guess at the structure, which DFT may not use (32 atoms): 8 s on 4 vCPUs (Intel Xeon).", "The learned potential PET-OMat, screening and relaxations of candidate slabs, 4 runs: from 65 s (at most 96 atoms, 1 face) to 7.7 min (at most 200 atoms, 8 faces) on 16 vCPUs, summing to 13 min.", "r²SCAN relaxation in a fixed cell, 8 runs (spin-polarised, cell with vacuum): from 57 s (32 atoms, 25 k-points, 4 steps) to 6.8 min (160 atoms, 6 k-points, 5 steps) on 16 vCPUs (AMD EPYC), summing to 28 min.", "r²SCAN single point, 13 runs (spin-polarised): from 43 s (32 atoms, 108 k-points) to 8.1 min (160 atoms, 8 k-points, cell with vacuum) on 16 vCPUs, summing to 37 min.", "r²SCAN single point, 2 runs (32 atoms, 9 k-points, spin-polarised, cell with vacuum): 34 to 81 s each on 4 vCPUs (AMD EPYC).", "r²SCAN single point with band energies, 5 runs (spin-polarised): from 26 s (32 atoms, 36 k-points, bands at 1 k-point) to 19 min (160 atoms, 8 k-points, bands at 17 k-points, cell with vacuum) on 16 vCPUs (AMD EPYC), summing to 44 min.", "r²SCAN single point with band energies (32 atoms, 16 k-points, bands at 1 k-point, spin-polarised): 51 s on 4 vCPUs (AMD EPYC).", "HSE06 single point with band energies (32 atoms, 16 k-points, bands at 2 k-points, spin-polarised): 1.9 min on 16 vCPUs (AMD EPYC).", "HSE06 single point, 2 runs (32 atoms, 9 k-points, spin-polarised, cell with vacuum): 26 to 30 min each on 16 vCPUs (AMD EPYC).", "HSE06 single point, out of memory, 2 runs (96 atoms, spin-polarised, cell with vacuum): 12 s (3 k-points) and 49 s (6 k-points) on 16 vCPUs (AMD EPYC).", "Together these used 48 vCPU-hours.", "These runs were for 4 cuts of its faces together."]}}